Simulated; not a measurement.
{"formula": "TiPd4Al3", "space_group": "R-3m", "property": "relaxed structure and formation energy", "method": {"name": "r²SCAN", "program": "dft", "known_error": "On alloys and other crystals with few anions or none in our tests, it missed measured formation enthalpies by 0.05 eV per atom and volumes by 1.5% on average. Its competing phases and elements may have used any of our builds. Put on one zero, their energies agreed within 0.13 meV per atom in nine of ten, but about one magnetic run in fifty ended in another state."}, "notes": ["A learned potential took the relaxation's first steps, and DFT finished it. No distortion of lower symmetry was looked for, except any that an order of spins or orbitals brings, so the crystal may be unstable against one.", "The hull is built from a list of measured and predicted phases of these elements, in the same method. Most of those were relaxed by a learned potential and then loosely by DFT, which in a few left the potential's cell as it was.", "In our tests the cohesive energies of 22 transition metals missed by 0.4 eV per atom on average, and a compound carries its elements' errors in proportion.", "The states at the Fermi level are averaged over about 0.1 eV.", "A label such as Pd1 counts that element's sites, in the structure's order.", "The formation energy is relative to ω-Ti (lower in r²SCAN than its usual form), fcc Pd (ferromagnetic in r²SCAN, unlike the real metal; the moments lower that metal by about 10 meV per Pd atom) and fcc Al.", "Our list of phases has no other structure of this formula, so none was compared."], "structure": {"cell": {"a": 4.361, "c": 21.278}, "sites": [["Ti", "3a", 0, 0, 0], ["Pd", "6c", 0, 0, 0.1259], ["Pd", "6c", 0, 0, 0.3741], ["Al", "3b", 0, 0, 0.5], ["Al", "6c", 0, 0, 0.2494]], "relaxed_in": "r²SCAN", "before_relaxation": {"source": "a calculated one from the Alexandria database", "space_group": "R-3m", "cell": {"a": 4.391, "c": 21.449}, "sites": [["Ti", "3a", 0, 0, 0], ["Pd", "6c", 0, 0, 0.1262], ["Pd", "6c", 0, 0, 0.3753], ["Al", "3b", 0, 0, 0.5], ["Al", "6c", 0, 0, 0.2503]]}}, "values": {"formation_energy_eV_per_atom": -0.815, "energy_above_hull_meV_per_atom": 35, "cohesive_energy_eV_per_atom": 4.8, "band_gap_eV": 0.0, "states_at_fermi_level_per_eV_per_atom": 0.5, "unenhanced_sommerfeld_coefficient_mJ_per_K2_per_mol_of_atoms": 1.18, "density_g_per_cm3": 7.88, "volume_Å3_per_atom": 14.6, "magnetic_order": "none", "dimensions_of_bonding": 3, "is_polar": false, "nearest_neighbours_Å": {"Pd–Al": 2.63, "Ti–Pd": 2.66}, "neighbours": {"Ti": "8 Pd (6 at 2.66 and 2 at 2.68 Å) and 6 Al at 3.09 Å", "Pd1": "7 Al (1 at 2.63, 3 at 2.66 and 3 at 2.67 Å), 1 Ti at 2.68 Å and 6 Pd (3 at 3.06 and 3 at 3.10 Å)", "Pd2": "5 Al (1 at 2.65 and 4 at 2.68 Å), 3 Ti at 2.66 Å and 6 Pd (3 at 3.06 and 3 at 3.10 Å)", "Al1": "8 Pd (6 at 2.66 and 2 at 2.68 Å) and 6 Al at 3.07 Å", "Al2": "8 Pd at 2.63 to 2.68 Å, 3 Al at 3.07 Å and 3 Ti at 3.09 Å"}, "lowest_mixture_of_other_formulas": [{"formula": "PdAl", "space_group": "P2_13", "share_of_atoms": 0.5, "formation_energy_eV_per_atom": -0.926, "structure_is_from": "the Materials Project"}, {"formula": "Pd2TiAl", "space_group": "Fm-3m", "share_of_atoms": 0.5, "formation_energy_eV_per_atom": -0.774, "structure_is_from": "the Materials Project"}], "energy_above_that_mixture_meV_per_atom": 35}, "notes_on_the_results": {"notes": ["No lower state came from starting with parallel or opposed spins. The first, coarse run had moments, which died in the relaxation."]}, "run_times": {"relaxation_and_ground_state": ["The learned potential PET-MAD, first guess at the structure, which DFT may not use (8 atoms): 13 s on 4 vCPUs (AMD EPYC).", "r²SCAN single point, 7 runs: from 8 s (8 atoms, 256 k-points, light settings) to 42 s (16 atoms, 128 k-points, spin-polarised, light settings) on 4 vCPUs (AMD EPYC), summing to 1.8 min.", "r²SCAN single point, 2 runs (16 atoms, 128 k-points, spin-polarised, light settings): 12 to 15 s each on 16 vCPUs (AMD EPYC).", "r²SCAN relaxation, 2 runs (8 atoms, 392 k-points, spin-polarised, 6 steps): 11 to 13 s each on 16 vCPUs (AMD EPYC).", "r²SCAN single point with band energies (8 atoms, 500 k-points, bands at 213 k-points): 8 s on 16 vCPUs (AMD EPYC).", "Together these used 24 vCPU-minutes."]}}